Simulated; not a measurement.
{"formula": "MgZnSeS", "space_group": "P3m1", "property": "orbital make-up of the electronic states", "method": {"name": "r²SCAN, with Löwdin's projections of the states", "program": "our DFT code", "known_error": "In our tests on 61 crystals, our DFT code and VASP agreed within 0.05 eV on a centre and 1 point on a share nine times in ten, but another choice of orbitals often changes a share by 10 to 60% of itself, and typically moves a centre by 0.1 eV, or by 0.3 for an early metal's d and 0.7 for a metal's p."}, "notes": ["Our DFT code projects the states on free atoms' orbitals, made orthogonal by Löwdin's method, and our own script averages over energy, so counts and shares are approximate.", "A shell's centre is the mean energy of the middle 80% of its filled states, over all its element's atoms, and its marks are the means around their 10% and 90% points. Its count includes its share of the bonds, so a formally empty shell has one too.", "In our tests against measurement (in arXiv:1505.05245 and arXiv:2007.11150), r²SCAN put the d states of Zn and Cd 1.6 to 3.2 eV too high.", "Energies are from the valence-band top, and states are counted down to −17 eV. A shell may have gaps between its marks, so its centre is a mean and needn't be a level. Weight in a distant band can pull a mark far out, and the centre too.", "The shares of the highest filled and the lowest empty state are means over any states that are degenerate with them. Those within 0.3 eV can differ, since a flatter band nearby can outweigh that state.", "These states are calculated without spin–orbit coupling, which would split Se 4p.", "The remaining notes are on the crystal's structure and ground state.", "The gap in r²SCAN is typically 20 to 30% too narrow, by our tests."], "caution": "Some of these results are doubtful; see the notes after them.", "values": {"filled_shells": {"Zn 3d": {"electrons_per_atom": 10.0, "centre_eV": -5.99, "lower_mark_eV": -6.2, "upper_mark_eV": -5.5}, "Se 4p": {"electrons_per_atom": 5.4, "centre_eV": -1.62, "lower_mark_eV": -3.5, "upper_mark_eV": -0.5}, "S 3p": {"electrons_per_atom": 5.3, "centre_eV": -2.26, "lower_mark_eV": -4.8, "upper_mark_eV": -0.8}}, "shares_within_0.3_eV_of_the_valence_band_top_percent": {"Se 4p": 80, "S 3p": 16, "Zn 3d": 2, "the rest": 2}, "shares_within_0.3_eV_of_the_conduction_band_bottom_percent": {"S 3p": 5, "Se 4p": 3, "the rest": 91}, "shares_of_the_highest_filled_state_percent": {"Se 4p": 78, "S 3p": 19, "Zn 3d": 2, "the rest": 1}, "shares_of_the_lowest_empty_state_percent": {"S 3p": 2, "Se 4p": 2, "the rest": 97}}, "structure": {"cell": {"a": 3.995, "c": 6.586}, "sites": [["Mg", "1a", 0, 0, 0], ["Zn", "1b", "1/3", "2/3", 0.4793], ["Se", "1b", "1/3", "2/3", 0.8512], ["S", "1a", 0, 0, 0.3727]], "relaxed_in": "r²SCAN", "starting_structure": "a calculated one from the Open Quantum Materials Database"}, "ground_state": {"method": "r²SCAN", "program": "our DFT code", "energy_above_hull_meV_per_atom": 86, "magnetic_order": "none"}, "notes_on_the_results": {"notes": ["The rest of the states lies in shells that aren't named, such as most elements' outer s, or in no orbital, as between the atoms. At the conduction-band bottom it is so large that the named shells are a poor description. Most metals' empty p shells aren't projected on, so their neighbours' counts and shares take in part of that weight."]}, "run_times": {"this_property": ["Our DFT code, r²SCAN single point with density of states (4 atoms, 196 k-points, 2,304-point k-mesh for the density of states): 20 s on 4 vCPUs (AMD EPYC)."]}}